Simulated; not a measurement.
{"series": "Selective deposition: MoCl₅ [molybdenum pentachloride], after EtOH [ethanol], on two surfaces. The first is bare Mo(110), and the second is each member in turn", "what_changes": "the second surface", "about": "These values are gathered from the members' own records, and the series may have further members that aren't given here. A pair of members is compared in the methods that have both. The methods disagree on it if two put it in opposite orders, each by more than any stated margin, and it's otherwise too close to tell if one is within that margin. Signs are counted likewise. A percentage is null where the mean size is within the margin. Agreement between methods doesn't show that they're right.", "quantities": [{"quantity": "the inhibitor's binding energy on the first clean surface less that on the second, in eV, which is negative where the first binds it more strongly", "methods_and_checks": ["Plane-wave PAW DFT, on periodic slabs. Learned potentials quenched any glass and proposed the poses and paths, and r²SCAN+rVV10 refined the lowest, so it gives the structures, bond lengths and charges. The other functionals' energies are single points on those structures, with hybrids only where the slab has a gap. A lower pose or path may exist, and only a few sorts of first reaction were searched. This method's transition states missed our check against measurements: r²SCAN+rVV10 put 18 of 19, mostly of small molecules on silicon and metals, lower against the gas than experiments do, and was off by 0.38 eV on average (76% of their mean size, or 3.7 decades in a rate at 250 °C), and rev-vdW-DF2 by 0.30 eV (59%). A second check judged r²SCAN+rVV10's mean errors by pass marks that we fixed beforehand. Its measurements are mostly of small molecules, and its desorptions mostly of weakly bound ones, near 200 K. The 55 free-energy barriers to desorption from metals were 22% off, mostly too high, which passes, but is no better than guessing one value for all (rev-vdW-DF2 was 30% off, mostly too low, and misses). Without Au and Ag r²SCAN+rVV10's error is 32%, which would miss. The 31 on bare oxides and graphite were 18% off, which passes (rev-vdW-DF2 was 29% off, and misses). The 20 prefactors of desorption were 1.5 decades off, mostly too high, which only just passes, but is no better than guessing one value for all. The 16 free-energy barriers to a first reaction on metals were 26% off, mostly too low, which misses (rev-vdW-DF2 was 26% off, mostly too low, and misses). The 14 free-energy barriers to a layer's decomposition on metals were 51% off, mostly too high, which misses, and is no better than guessing one value for all (rev-vdW-DF2 was 50% off, and misses). The worst was four times too high, in a perfect layer that left its fragments no free site, and 3 more layers gave no value. The 10 chances that a precursor reacts at a collision were 4.2 decades off, too high in 8, which misses, and is no better than guessing one value for all (rev-vdW-DF2 was 4.0 decades off, too high in 8, and misses). About half of those references are our estimates from the dose that saturates a face, whereas the calculation is for its best site. The 12 chances that H₂ or CH₄ reacts at a collision with a metal were 1.6 decades off, too high in 12, which passes (rev-vdW-DF2 was 1.0 decades off, too high in 10, and passes). The 43 full layers' densities were 27% off, which misses. On metals the outcome was right for 42 of 43 molecules that react on heating, and 18 of 27 that leave whole, which misses. Another 5 of its slowest cases hadn't ended. No rate was checked for a precursor of Mo, Ru or Hf, on a native oxide, or for any precursor on a layer. These are calculated steps on ideal slabs, and no forecast of whether or where a film grows, even where the methods agree. A rule that we built on such steps called 22 of 50 published cases of selective deposition rightly (44%), where always saying “no selectivity” gets 25."], "members": [{"member": "AlN(0001), with NH₂ on three in four of the top Al atoms and NH₃ on the rest", "r²SCAN+rVV10": -0.6, "rev-vdW-DF2": -0.51, "optB88-vdW": -0.45}, {"member": "amorphous HfO₂ with 6.7 OH per nm²", "r²SCAN+rVV10": 0.12, "rev-vdW-DF2": 0.12, "optB88-vdW": 0.24}, {"member": "amorphous SiO₂ with 4.1 OH per nm²", "r²SCAN+rVV10": -0.09, "rev-vdW-DF2": 0.05, "optB88-vdW": 0.15}, {"member": "amorphous Si₃N₄ with 4.3 NH₂ and 4.3 NH per nm²", "r²SCAN+rVV10": -0.21, "rev-vdW-DF2": -0.11, "optB88-vdW": -0.06}, {"member": "amorphous Ta₂O₅ with 4.7 OH per nm²", "r²SCAN+rVV10": 0.12, "rev-vdW-DF2": 0.13, "optB88-vdW": 0.28}, {"member": "amorphous TiO₂ with 4.1 OH per nm²", "r²SCAN+rVV10": 0.16, "rev-vdW-DF2": 0.15, "optB88-vdW": 0.2}, {"member": "hydroxylated monoclinic ZrO₂(-111), with 4.5 bridging OH per nm²", "note": "Its binding on ZrO₂ has these doubts. The face has rearranged under the bound molecule, in that 1 of its Zr–O bonds parted. The binding includes that, and no barrier to it was searched for.", "r²SCAN+rVV10": 0.29, "rev-vdW-DF2": 0.31, "optB88-vdW": 0.37}, {"member": "methylated amorphous SiO₂ (a model of SiOCH), with 2.8 Si–CH₃ and 1.4 OH per nm²", "r²SCAN+rVV10": -0.31, "rev-vdW-DF2": -0.2, "optB88-vdW": -0.09}, {"member": "β-Si₃N₄(0001) with 6.0 OH and 6.0 NH per nm²", "r²SCAN+rVV10": -0.29, "rev-vdW-DF2": -0.2, "optB88-vdW": -0.13}], "agreement": {"margin": 0.05, "all methods": {"on_each_member's_sign": {"agree": 8, "disagree": 1}, "on_each_pair's_order": {"agree": 30, "disagree": 0, "too_close_to_tell": 6}}, "rev-vdW-DF2 against r²SCAN+rVV10": {"on_each_member's_sign": {"agree": 8, "disagree": 0, "too_close_to_tell": 1}, "on_each_pair's_order": {"agree": 32, "disagree": 0, "too_close_to_tell": 4}, "mean_difference": 0.0611, "mean_absolute_difference_as_percent_of_the_mean_size": 26.0, "mean_absolute_difference_in_changes_between_members_as_percent_of_their_mean_size": 19.3}, "optB88-vdW against r²SCAN+rVV10": {"on_each_member's_sign": {"agree": 8, "disagree": 1}, "on_each_pair's_order": {"agree": 30, "disagree": 0, "too_close_to_tell": 6}, "mean_difference": 0.147, "mean_absolute_difference_as_percent_of_the_mean_size": 60.3, "mean_absolute_difference_in_changes_between_members_as_percent_of_their_mean_size": 21.4}}}]}